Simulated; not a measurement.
{"formula": "TmAlSi", "space_group": "Cmcm", "property": "relaxed structure and formation energy", "method": {"name": "r²SCAN", "program": "our DFT code", "known_error": "On compounds of trivalent lanthanides with 4f in the core in our tests, it missed measured volumes by 1.5% and five formation enthalpies by 0.1 eV per atom on average. Its competing phases and elements may have used one too. Put on one zero, their energies agreed within 0.13 meV per atom in nine of ten, but about one magnetic run in fifty ended in another state."}, "notes": ["A learned potential took the relaxation's first steps, and DFT finished it. No distortion of lower symmetry was looked for, except any that an order of spins or orbitals brings, so the crystal may be unstable against one.", "The hull is built from a list of measured and predicted phases of these elements, in the same method. Most of those were relaxed by a learned potential and then loosely by DFT, which in a few left the potential's cell as it was.", "The states at the Fermi level are averaged over about 0.1 eV.", "Tm is calculated as trivalent, with its 4f electrons held in the core, so their moment and levels are left out. Its PAW file is pslibrary's, regenerated with an added f projector that was set by agreement with VASP."], "values": {"formation_energy_eV_per_atom": -0.654, "energy_above_hull_meV_per_atom": 0, "band_gap_eV": 0.0, "states_at_fermi_level_per_eV_per_atom": 0.27, "unenhanced_sommerfeld_coefficient_mJ_per_K2_per_mol_of_atoms": 0.63, "density_g_per_cm3": 6.6, "volume_Å3_per_atom": 18.78, "magnetic_order_without_4f_moments": "none", "dimensions_of_bonding": 3, "is_polar": false, "nearest_neighbours_Å": {"Al–Si": 2.63, "Tm–Si": 2.86}, "neighbours": {"Tm": "5 Si (2 at 2.86, 2 at 2.97 and 1 at 2.99 Å), 6 Al (4 at 3.13 and 2 at 3.39 Å) and 4 Tm at 3.62 Å", "Al": "4 Si at 2.63 Å, 2 Al at 2.81 Å and 6 Tm (4 at 3.13 and 2 at 3.39 Å)", "Si": "4 Al at 2.63 Å and 5 Tm (2 at 2.86, 2 at 2.97 and 1 at 2.99 Å)"}, "shortest_distances_of_other_pairs_Å": {"Si–Si": 3.47}, "lowest_mixture_of_other_formulas": [{"formula": "Tm2Al3Si2", "space_group": "C2/m", "share_of_atoms": 0.583, "formation_energy_eV_per_atom": -0.564, "structure_is_from": "the Materials Project"}, {"formula": "Tm2AlSi2", "space_group": "Immm", "share_of_atoms": 0.417, "formation_energy_eV_per_atom": -0.762, "structure_is_from": "the Materials Project"}], "energy_above_that_mixture_meV_per_atom": -8}, "structure": {"cell": {"a": 3.958, "b": 10.12, "c": 5.627}, "sites": [["Tm", "4c", 0, 0.3051, 0.25], ["Al", "4a", 0, 0, 0], ["Si", "4c", 0, 0.6007, 0.25]], "relaxed_in": "r²SCAN", "before_relaxation": {"source": "a calculated one from the Materials Project", "space_group": "Cmcm", "cell": {"a": 3.953, "b": 10.133, "c": 5.624}, "sites": [["Tm", "4c", 0, 0.3046, 0.25], ["Al", "4a", 0, 0, 0], ["Si", "4c", 0, 0.6002, 0.25]]}}, "notes_on_the_results": {"notes": ["The formation energy is relative to hcp Tm (with weak ferromagnetic 5d moments in r²SCAN; another order or stacking of that metal may lie slightly lower), fcc Al and diamond Si.", "Learned potentials relaxed some other structures of this formula and put them higher, and DFT didn't calculate them, so one may still be lower. The nearest is in space group I4_1md, and is estimated to lie about 40 meV per atom higher.", "The relaxed crystal is itself among the listed phases, one from the Materials Project, and the Materials Project or the COD lists a sample in its space group.", "Formation energies here have false steps from one lanthanide to the next. The energy above the hull mostly cancels these steps. These calculations overstate the lanthanides' contraction. In our r²SCAN tests against measured cells, insulators' volumes were typically 2% too large with Pr or Nd and 1 to 2% too small with Dy to Tm, against 0.5% too large with Y, La or Lu.", "No lower state came from starting with parallel spins.", "Its electrons could fill whole bands, but these overlap the next by at least 1.64 eV.", "In r²SCAN the crystal came out without moments, but a metal with much Tm can have a lower state with weak 5d moments, as the element has. Its formation energy, and any height above the hull, would then be slightly too high."]}, "run_times": {"relaxation_and_ground_state": ["Our DFT code, r²SCAN single point, 5 runs (6 atoms): from 6 s (300 k-points, light settings) to 12 s (750 k-points) on 4 vCPUs, summing to 45 s.", "Our DFT code, r²SCAN relaxation (6 atoms, 320 k-points, 5 steps): 13 s on 4 vCPUs (AMD EPYC).", "Our DFT code, r²SCAN single point with band energies (6 atoms, 384 k-points, bands at 330 k-points): 5 s on 16 vCPUs (AMD EPYC).", "Together these used 5.2 vCPU-minutes."]}}